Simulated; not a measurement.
{"formula": "Ni2SnSb", "space_group": "P-6m2", "property": "Mössbauer parameters", "of": {"nucleus": "121Sb"}, "method": {"name": "r²SCAN", "program": "dft", "known_error": "In our tests its isomer shifts missed 16 measured ones by 0.5 mm/s on average, and its quadrupole couplings missed 83 measured ones of various elements, three of them Sb's, by 10% in the median."}, "notes": ["The parameters are for atoms at rest. Velocities are for the γ ray of 37.13 keV. The coupling is eQVzz, for the ground level's tabulated quadrupole moment Q of −543 mb (Stone, IAEA, INDC(NDS)-0833, 2021).", "The isomer shift is against InSb, from the density at the nucleus by a straight line that is fitted to the measured shifts of 16 sites. In our tests that line put InSb itself at +0.47 mm/s, and not at zero. How well it ranks similar crystals hasn't been tested.", "Spin–orbit coupling is left out, which can move the gradients at and beside Sn and Sb. In our tests it moved some heavy elements' by next to nothing, and Bi's in Bi₂Se₃ by over half."], "values": {"sites": {"Sb": {"isomer_shift_mm_per_s": 0.88, "quadrupole_coupling_mm_per_s": -3.79, "Vzz_1e21_V_per_m2": 8.65, "asymmetry": 0, "Vzz_axis": "along c"}}}, "structure": {"cell": {"a": 3.939, "c": 5.057}, "sites": [["Ni", "2g", 0, 0, 0.2528], ["Sn", "1c", "1/3", "2/3", 0], ["Sb", "1f", "2/3", "1/3", 0.5]], "relaxed_in": "r²SCAN", "starting_structure": "a calculated one, made by putting other elements into a structure from the Materials Project or the Crystallography Open Database and relaxing it with the learned potential PET-OMat"}, "ground_state": {"method": "r²SCAN", "program": "dft", "energy_above_hull_meV_per_atom": 0, "magnetic_order": "none"}, "notes_on_the_results": {"notes": ["By Löwdin's projections, Sb's valence shell holds 1.67 s and 3.48 p electrons, of which the p orbital along the axis of Vzz holds 1.10 electrons, and the two across it 1.19 each on average. These counts move charge from anions to cations, so they compare only between sites with like neighbours, and to about 0.03 electron. In our tests an imbalance of under 0.2 electron followed the gradient poorly. In a few test crystals an s electron was worth about −19 mm/s of shift, and a p electron +1."]}, "run_times": {"this_property": ["r²SCAN single point with electric field gradients (4 atoms, 17,248 k-points): 28 s on 16 vCPUs (AMD EPYC).", "r²SCAN single point with electric field gradients (4 atoms, 7,056 k-points): 38 s on 4 vCPUs (AMD EPYC).", "r²SCAN single point (4 atoms, 3,757 k-points): 36 s on 4 vCPUs (AMD EPYC).", "Together these used 12 vCPU-minutes."]}}